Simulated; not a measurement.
{"formula": "Y2CoCrO6", "space_group": "P2_1/c", "property": "surface energy and band edges", "of": {"face": "(1 1 -3)", "termination": "O (out of 3 O), with 2 O (out of 3 O) at 0.46 Å and O at 0.57 Å beneath it as cut"}, "method": {"name": "r²SCAN+U (U = 2.3 eV on Co and 1 eV on Cr) on a slab", "program": "dft"}, "notes": ["The cut isn't flat, but goes round some atoms.", "The cut breaks 14.9 Y–O (2.23 to 2.62 Å), 7.5 Co–O (1.92 to 1.96 Å) and 2.5 Cr–O (1.97 Å) bonds per nm², for the two new faces together.", "With a U, the d or f electrons at a face may have several states, and no other was sought.", "The slab is bare and stoichiometric. A learned potential (PET-OMat) chose its cut and starting positions, from which r²SCAN+U relaxed it.", "The remaining notes are on the crystal's structure and ground state.", "In our tests on oxides, the gap in r²SCAN with a U missed measured ones by 0.5 eV on average, and was about as often too wide as too narrow.", "r²SCAN+U can choose the wrong magnetic order, or give one to a crystal that really has none."], "caution": "Some of these results are doubtful; see the notes after them.", "structure": {"cell": {"a": 5.2, "b": 5.484, "c": 9.079, "beta": 124.72}, "sites": [["Y", "4e", 0.2317, 0.0681, 0.7497], ["Co", "2a", 0, 0, 0], ["Cr", "2d", 0.5, 0, 0.5], ["O", "4e", 0.1398, 0.2013, 0.4478], ["O", "4e", 0.2509, 0.6965, 0.4485], ["O", "4e", 0.3482, 0.0315, 0.2466]], "relaxed_in": "r²SCAN+U (U = 2.3 eV on Co and 1 eV on Cr)", "starting_structure": "a guess, made by putting other elements into another crystal's structure, and relaxing or resizing it with learned potentials", "slab": {"atoms": 80, "thickness_A": 10.6, "surface_cell": {"a": 7.56, "b": 10.63, "gamma": 87.9}}}, "values": {"surface_energy_J_per_m2": null, "ionisation_energy_eV": null, "electron_affinity_eV": null}, "ground_state": {"method": "r²SCAN+U", "program": "dft", "energy_above_hull_meV_per_atom": 6, "magnetic_order": "ferromagnetic"}, "notes_on_the_results": {"notes": ["The slab, or the cell that it's set against, may not have kept the crystal's state of spins and orbitals. So its figures are unreliable, and none is given as a value."], "on_the_method": {"known_error": "None applies, since it gives no value."}}, "run_times": {"this_property": ["The learned potential PET-OMat, first guess at the structure, which DFT may not use (20 atoms): 11 s on 4 vCPUs (AMD EPYC).", "The learned potential PET-OMat, screening and relaxations of candidate slabs, 4 runs: from 70 s (at most 96 atoms, 1 face) to 5.6 min (at most 96 atoms, 14 faces) on 16 vCPUs (AMD EPYC), summing to 11 min.", "r²SCAN+U relaxation in a fixed cell, 6 runs (spin-polarised, cell with vacuum): from 84 s (40 atoms, 12 k-points, 6 steps) to 5.0 min (80 atoms, 6 k-points, 9 steps) on 16 vCPUs (AMD EPYC), summing to 17 min.", "r²SCAN+U single point, 15 runs (spin-polarised): from 16 s (20 atoms, 4×4×4 k-mesh) to 12 min (60 atoms, 110 k-points, cell with vacuum) on 16 vCPUs, summing to 41 min.", "r²SCAN+U single point, 2 runs (20 atoms, 60 k-points, spin-polarised): 36 to 45 s each on 4 vCPUs (AMD EPYC).", "r²SCAN+U single point with band energies, 2 runs (spin-polarised, cell with vacuum): 3.5 min (60 atoms, 12 k-points, bands at 29 k-points) and 5.0 min (120 atoms, 6 k-points, bands at 17 k-points) on 16 vCPUs (AMD EPYC).", "r²SCAN+U single point with band energies (20 atoms, 36 k-points, bands at 1 k-point, spin-polarised): 27 s on 4 vCPUs (AMD EPYC).", "HSE06 single point with band energies (20 atoms, 36 k-points, bands at 6 k-points, spin-polarised): 60 s on 16 vCPUs (AMD EPYC).", "HSE06 single point, 2 runs (spin-polarised, cell with vacuum): 4.3 min (40 atoms, 6 k-points) and 13 min (80 atoms, 4 k-points) on 16 vCPUs (Intel Xeon).", "Together these used 26 vCPU-hours.", "These runs were for 5 cuts of its faces together."]}}